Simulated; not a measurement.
{"formula": "Y2Pt4GaAl3", "space_group": "P-4m2", "property": "plasma frequency and Fermi velocity", "method": {"name": "r²SCAN", "program": "The DFT code and BoltzTraP2 26.3.1", "known_error": "In our tests on 28 metals, its plasma frequencies missed the measured ones by 13% in the median and were mostly too high, most of all in the magnets Fe and FeSn, at 1.7 and 2.6 times the measured."}, "notes": ["BoltzTraP2 interpolated the bands from 1768 irreducible k-points. The sums over the Fermi surface are at 300 K, without spin–orbit coupling. The plasma frequency is Drude's, unscreened. All electrons are taken to have one mean free path λ, which isn't calculated. Correlations that make electrons heavier are left out."], "structure": {"cell": {"a": 4.145, "c": 10.579}, "sites": [["Y", "2g", 0, 0.5, 0.2565], ["Pt", "1a", 0, 0, 0], ["Pt", "1b", 0.5, 0.5, 0], ["Pt", "2g", 0, 0.5, 0.639], ["Ga", "1c", 0.5, 0.5, 0.5], ["Al", "1d", 0, 0, 0.5], ["Al", "2g", 0, 0.5, 0.8681]], "relaxed_in": "r²SCAN", "starting_structure": "a calculated one from the Alexandria database"}, "values": {"plasma_frequency_eV": 4.02, "rms_fermi_velocity_1e5_m_per_s": 4.71, "resistivity_times_mean_free_path_1e-16_ohm_m2": 15.9, "lowest_plasma_frequency_eV": 2.53, "highest_plasma_frequency_eV": 4.59, "resistivity_times_mean_free_path_along_best_axis_1e-16_ohm_m2": 12.3, "resistivity_times_mean_free_path_along_worst_axis_1e-16_ohm_m2": 37.9}, "ground_state": {"method": "r²SCAN", "program": "dft", "energy_above_hull_meV_per_atom": 29, "magnetic_order": "none"}, "notes_on_the_results": {"notes": ["The plasma frequency is 4.59 eV in the ab plane and 2.53 along c, with a root mean square of 4.02. On their own k-mesh, these sums have 0.51 states per eV and atom at the Fermi level.", "The resistivity times λ is 12.3 × 10⁻¹⁶ Ω m² in the ab plane and 37.9 along c, with a harmonic mean of 15.9."]}, "run_times": {"this_property": ["r²SCAN single point with band energies (10 atoms, 256 k-points, bands at 50 k-points): 20 s on 4 vCPUs (AMD EPYC).", "r²SCAN single point with band energies, 9 runs (10 atoms, 256 k-points): from 12 s (bands at 126 k-points) to 30 s (bands at 884 k-points) on 16 vCPUs (AMD EPYC), summing to 3.6 min.", "BoltzTraP2, band interpolation and Boltzmann transport, 5 runs (10 atoms, 9 bands): from 6 s (50 irreducible k-points) to 32 s (1,768 irreducible k-points) on 4 vCPUs (AMD EPYC), summing to 63 s.", "Together these used 64 vCPU-minutes."]}}